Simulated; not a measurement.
{"formula": "Cr2PtN", "space_group": "Pmmn", "property": "plasma frequency and Fermi velocity", "method": {"name": "r²SCAN", "program": "The DFT code and BoltzTraP2 26.3.1", "known_error": "In our tests on 28 metals, its plasma frequencies missed the measured ones by 13% in the median and were mostly too high, most of all in the magnets Fe and FeSn, at 1.7 and 2.6 times the measured."}, "notes": ["BoltzTraP2 interpolated the bands from 1380 irreducible k-points. The sums over the Fermi surface are at 300 K, without spin–orbit coupling. The plasma frequency is Drude's, unscreened. All electrons are taken to have one mean free path λ, which isn't calculated. Correlations that make electrons heavier are left out.", "These are the figures of the magnetic order that is given, and can change much with that order.", "The remaining notes are on the crystal's structure and ground state.", "r²SCAN can give a metal moments that are too large, or that the real one lacks, and can choose the wrong order."], "values": {"plasma_frequency_eV": 2.96, "rms_fermi_velocity_1e5_m_per_s": 3.27, "resistivity_times_mean_free_path_1e-16_ohm_m2": 21.0, "lowest_plasma_frequency_eV": 0.5, "highest_plasma_frequency_eV": 4.11, "resistivity_times_mean_free_path_along_best_axis_1e-16_ohm_m2": 11.2, "resistivity_times_mean_free_path_along_worst_axis_1e-16_ohm_m2": 543}, "structure": {"origin_choice": 2, "cell": {"a": 2.827, "b": 4.028, "c": 8.235}, "sites": [["Cr", "2a", 0.25, 0.25, 0.0939], ["Cr", "2a", 0.25, 0.25, 0.7465], ["Pt", "2a", 0.25, 0.25, 0.4105], ["N", "2b", 0.25, 0.75, 0.0809]], "relaxed_in": "r²SCAN", "starting_structure": "a calculated one from the Alexandria database"}, "ground_state": {"method": "r²SCAN", "program": "dft", "energy_above_hull_meV_per_atom": 174, "magnetic_order": "antiferromagnetic"}, "notes_on_the_results": {"notes": ["The plasma frequency is 4.11 eV along a, 3.01 along b and 0.50 along c, with a root mean square of 2.96. On their own k-mesh, these sums have 0.37 states per eV and atom at the Fermi level.", "The resistivity times λ is 11.2 × 10⁻¹⁶ Ω m² along a, 19.4 along b and 543 along c, with a harmonic mean of 21.0.", "The remaining notes are on the crystal's structure and ground state.", "The crystal's relaxation began in space group P2_1/m with 8 atoms in the primitive cell, and ended within 0.03 Å of the higher symmetry of space group Pmmn."]}, "run_times": {"this_property": ["r²SCAN single point with band energies, 10 runs (16 atoms, 432 k-points, spin-polarised): from 32 s (bands at 90 k-points) to 70 s (bands at 320 k-points) on 16 vCPUs, summing to 7.8 min.", "BoltzTraP2, band interpolation and Boltzmann transport, 4 runs (16 atoms): from 6 s (24 bands, 90 irreducible k-points) to 17 s (26 bands, 1,380 irreducible k-points) on 4 vCPUs (AMD EPYC), summing to 38 s.", "Together these used 2.1 vCPU-hours."]}}